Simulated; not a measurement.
{"formula": "RbTl2AlF6", "space_group": "R-3m", "property": "effective masses", "method": {"name": "r²SCAN without spin–orbit coupling or phonons, as the bare bands' conductivity masses, averaged over each edge's carriers at 300 K", "program": "The DFT code and BoltzTraP2 26.3.1", "known_error": "Without spin–orbit coupling, masses in compounds of Tl, Pb, Bi, Po or At can be far off, and in our tests on two lead chalcogenides were about four times the measured ones or more."}, "notes": ["A carrier's mass is the harmonic mean over directions.", "The distance to the next band is the least at one k-point, among the states within 0.1 eV of the edge.", "Spin–orbit coupling on its heavy atoms can change the masses markedly.", "Coordinates of k are in the reciprocal axes of the conventional cell.", "The remaining notes are on the crystal's structure and ground state.", "Without spin–orbit coupling, the gap in r²SCAN of a halide of Tl or Pb is typically about 10% too narrow.", "With spin–orbit coupling a gap in r²SCAN is usually too narrow, so it needn't be nearer the real one than the gap without."], "structure": {"cell": {"a": 5.891, "c": 18.258}, "sites": [["Rb", "3a", 0, 0, 0], ["Tl", "6c", 0, 0, 0.2205], ["Al", "3b", 0, 0, 0.5], ["F", "18h", 0.1474, 0.8526, 0.5561]], "relaxed_in": "r²SCAN", "starting_structure": "a calculated one from the Alexandria database"}, "values": {"electron_mass_mₑ": 0.59, "electron_masses_by_direction_mₑ": {"in the ab plane": 0.58, "along c": 0.61}, "electron_density_of_states_mass_mₑ": 1.3, "effective_density_of_conduction_states_at_300_K_per_cm3": 3.7e+19, "conduction_bottom_at": "zone-boundary point k = (0, 0.5, 1)", "distance_to_the_next_conduction_band_eV": 0.65, "hole_mass_mₑ": 1.8, "hole_masses_by_direction_mₑ": {"in the ab plane": 1.3, "along c": 22}, "hole_density_of_states_mass_mₑ": 9.9, "effective_density_of_valence_states_at_300_K_per_cm3": 7.8e+20, "valence_top_at": "zone-boundary point k = (0, 0.5, 1)", "distance_to_the_next_valence_band_eV": 0.02}, "ground_state": {"method": "r²SCAN", "program": "dft", "energy_above_hull_meV_per_atom": 2, "magnetic_order": "none"}, "run_times": {"this_property": ["r²SCAN single point with band energies, 2 runs (10 atoms, 4×4×4 k-mesh): 9 s (bands at 40 k-points) and 9 s (bands at 54 k-points) on 4 vCPUs.", "r²SCAN single point with band energies, 4 runs (10 atoms, 4×4×4 k-mesh): from 7 s (bands at 261 k-points) to 11 s (bands at 320 k-points) on 16 vCPUs (AMD EPYC), summing to 35 s.", "BoltzTraP2, band interpolation and Boltzmann transport (10 atoms, 3 bands, 509 irreducible k-points): 16 s on 4 vCPUs (Intel Xeon).", "Together these used 12 vCPU-minutes."]}}